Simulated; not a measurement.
{"material": "amorphous SiO₂/largely crystalline HfO₂ with an oxide layer of 75% Ba and 25% V", "family": "dipole layers between amorphous silica and largely crystalline hafnia", "design": {"dopant": "V", "codopant": "Ba", "share": 75}, "added_cations_1e14_per_cm2": {"Ba": 5.44, "V": 1.81}, "method": "Learned potentials made this structure. NEP89 quenched the two films, and PET-MAD relaxed them, and then, with every mass set to 25 u, melted the middle of the stack at 5000 K, held it at 3200 K for 4.5 ps, cooled it to 1400 K in 9 ps and then to 100 K, and relaxed it. r²SCAN at 500 eV (PAW, Γ point, dipole correction) then relaxed it for up to 12 steps, towards 0.12 eV/Å. Atoms tagged 0 stayed where the potentials put them, and those tagged 2 moved as one body. The undoped stacks' and crystalline oxides' values were calculated beforehand in the DFT code, with the same PAW files. A threshold shift is the vacuum step of a blank, which is the same stack with a layer of HfO₂, less this stack's.", "check_against_measurements": "This method missed its check: for six elements, differences between mean shifts were 0.32 V off, where 0.25 was allowed and predicting no change gives 0.44. That supports a large change's direction, and not its size. The other quantities are unchecked. No measured shift was compared for Ba. No measured shift was compared for V.", "limits": "There is no silicon channel, gate metal or fixed charge, and the layer was put at the interface by hand. The potentials have no explicit long-range electrostatics. PET-MAD's energies favour large dipoles more than r²SCAN's do, so it probably exaggerates differences between layers. The slab's free faces can set its gap. The melt's height is fixed by an assumed volume for each oxide, which the added thickness mostly repeats.", "note": "This is one small glass. Its step scatters from glass to glass by 0.6 to 1.2 V, depending on the layer, so only the mean of many is a prediction. A state's shares are as the DFT code divides it among the atoms, and another division would give other shares.", "zero_of_the_shifts": "The blank only adds HfO₂ to HfO₂, which should shift nothing, yet its vacuum step lies 0.26 ± 0.05 V from that of the stack with no layer, for an unknown cause. So the zero of these shifts is unsure by about that much, and those from the blank were mostly more negative than the measured ones.", "threshold_shift_of_all_cells_V": {"mean": -1.229, "standard_error": 0.091, "cells": 128, "mean_from_the_stack_with_no_layer": -0.965}, "r2SCAN": {"vacuum_step_hafnia_less_silica_eV": -1.349, "slab_gap_eV": 2.075, "highest_filled_state_shares": {"O": 0.93, "Si": 0.0, "Hf": 0.04, "Ba": 0.03, "V": 0.0}, "lowest_empty_state_shares": {"O": 0.3, "Si": 0.0, "Hf": 0.01, "Ba": 0.0, "V": 0.67}, "threshold_shift_V": -0.508, "largest_force_left_eV_per_angstrom": 0.083, "dopants": {"Ba": {"effective_coordination_number": 5.41, "oxygen_bond_angstrom": 2.697, "share_of_its_oxygens_on_Si": 0.56, "share_of_its_oxygens_on_Hf": 0.37}, "V": {"effective_coordination_number": 3.92, "oxygen_bond_angstrom": 1.715, "share_of_its_oxygens_on_Si": 0.12, "share_of_its_oxygens_on_Hf": 0.62}}, "Si_O_Si_bridges": 44, "oxygens_on_one_Si": 8, "O_O_bonds": 0}, "structure_from_the_learned_potentials": {"cell_angstrom": [10.5, 10.5, 30.0], "elements": "O O Si O Si O O O O O Si Si O O O O O O O Si O O Si O O O O O Si O O O O Si O Si O Si O O Si O O O Si O O O Si O Si Si Si Si Si O O O O O O O O O Si Si Si Si O Si O Si Hf O O O Hf Hf O O O O O O Hf Hf O O O O O O O O O O O O O O O Hf Hf O O Hf Hf O O Hf Hf O O O Hf O O Hf Hf Hf O Hf O O O O O Hf O O Hf Hf O Hf O O O O Hf Hf O O Hf Hf O Ba O O V O O V Ba Ba Ba O O Ba Ba O O O O", "tags": "0001001101111000001110110011010100000101011001001011111111001111100000001122122121212221211112212222221121111222212211221121211222112111121211121111111111111111111", "positions_angstrom": [[3.497, 2.172, 6.479], [4.709, 10.22, 8.806], [0.591, 2.062, 8.841], [7.35, 2.531, 9.361], [2.102, 1.363, 6.489], [1.678, 7.81, 5.381], [0.764, 2.03, 10.436], [1.974, 1.463, 12.758], [9.574, 1.588, 8.497], [8.524, 0.846, 10.906], [6.828, 3.935, 9.911], [8.797, 5.535, 11.754], [5.539, 3.876, 10.884], [1.025, 2.388, 5.824], [9.637, 4.157, 6.572], [4.038, 8.484, 6.033], [7.383, 0.137, 8.448], [5.687, 0.768, 6.639], [8.065, 8.015, 9.987], [4.055, 4.442, 11.262], [9.843, 6.254, 10.727], [10.448, 8.305, 9.114], [4.546, 0.982, 9.779], [8.042, 4.448, 10.857], [1.365, 6.654, 7.762], [8.922, 6.267, 8.193], [9.278, 8.62, 12.309], [2.295, 7.812, 10.05], [2.509, 8.99, 6.139], [0.599, 8.916, 14.181], [2.26, 10.498, 5.614], [2.903, 3.308, 11.124], [4.19, 7.248, 8.41], [8.236, 1.189, 9.316], [9.948, 6.637, 5.846], [6.011, 10.142, 7.78], [7.526, 5.428, 6.152], [3.808, 7.101, 9.997], [5.747, 3.474, 6.554], [6.682, 9.07, 11.959], [4.978, 2.168, 7.094], [8.574, 9.064, 14.969], [9.478, 5.014, 13.157], [4.911, 2.234, 8.737], [9.001, 5.64, 6.701], [7.655, 6.648, 12.175], [5.216, 6.1, 6.514], [1.629, 1.094, 8.038], [8.676, 3.859, 14.124], [0.963, 3.523, 8.201], [7.923, 8.17, 11.586], [9.343, 7.174, 9.444], [5.888, 10.421, 12.41], [2.168, 1.886, 11.257], [9.61, 9.321, 13.77], [3.637, 5.497, 10.12], [3.958, 4.944, 12.772], [3.054, 0.828, 10.389], [6.573, 4.87, 8.607], [2.074, 9.091, 7.692], [9.633, 0.407, 13.316], [5.489, 0.806, 11.089], [8.699, 2.729, 12.952], [4.821, 9.962, 13.491], [8.498, 1.203, 12.514], [6.244, 4.941, 7.0], [4.938, 7.596, 7.042], [1.471, 7.997, 8.687], [6.199, 8.6, 7.314], [1.042, 6.544, 6.163], [1.518, 5.007, 5.879], [0.704, 3.779, 6.599], [9.936, 9.137, 20.472], [2.895, 2.452, 18.87], [6.439, 6.612, 22.804], [9.939, 4.089, 22.614], [6.436, 3.826, 20.46], [8.188, 5.496, 23.096], [8.184, 9.376, 24.549], [8.158, 0.015, 20.9], [6.438, 4.087, 22.612], [8.18, 5.247, 20.978], [2.938, 6.611, 22.805], [1.21, 0.022, 20.907], [4.688, 5.497, 23.096], [1.187, 0.249, 23.081], [8.191, 6.937, 24.616], [6.497, 7.693, 18.929], [9.937, 1.368, 22.796], [2.847, 10.432, 18.9], [8.205, 7.983, 20.815], [0.701, 1.283, 16.808], [4.736, 5.228, 20.921], [4.686, 9.376, 24.553], [4.688, 6.936, 24.619], [8.294, 2.712, 20.598], [6.435, 9.34, 22.6], [4.686, 4.123, 24.565], [9.938, 6.614, 22.794], [4.686, 1.681, 24.61], [9.938, 9.343, 22.598], [6.439, 8.086, 24.186], [4.705, 6.534, 19.27], [4.693, 10.476, 20.836], [2.938, 9.337, 22.599], [8.186, 6.56, 19.405], [9.944, 3.944, 20.493], [6.495, 2.482, 18.867], [4.699, 2.723, 20.582], [1.187, 5.497, 23.094], [9.938, 8.084, 24.181], [1.189, 4.123, 24.566], [1.187, 1.68, 24.612], [2.945, 5.21, 19.045], [2.938, 8.086, 24.187], [2.937, 1.364, 22.794], [1.179, 5.232, 20.944], [4.65, 1.262, 18.993], [9.938, 2.83, 24.194], [6.438, 2.829, 24.192], [4.878, 1.362, 17.056], [1.276, 1.221, 19.197], [8.187, 4.122, 24.568], [9.903, 5.323, 19.036], [2.936, 4.087, 22.611], [4.583, 6.394, 17.142], [3.08, 4.673, 15.772], [4.686, 0.248, 23.08], [1.183, 6.936, 24.616], [6.437, 1.364, 22.798], [8.103, 1.217, 19.211], [2.951, 3.812, 20.456], [8.187, 1.681, 24.614], [2.969, 9.11, 20.47], [1.143, 7.992, 20.657], [6.514, 5.186, 18.947], [4.725, 7.962, 20.751], [1.186, 9.375, 24.552], [1.234, 6.498, 19.237], [8.188, 0.25, 23.081], [6.516, 10.427, 18.878], [1.472, 6.592, 17.131], [6.415, 9.119, 20.465], [2.938, 2.83, 24.19], [9.831, 7.798, 18.838], [6.315, 10.172, 15.903], [9.893, 2.734, 18.473], [7.036, 0.817, 13.153], [9.829, 2.238, 16.806], [7.303, 4.336, 14.723], [2.982, 7.709, 18.999], [3.027, 6.268, 16.336], [1.736, 3.864, 13.794], [0.32, 8.966, 16.655], [2.468, 9.287, 12.564], [1.076, 2.704, 20.573], [3.129, 7.29, 15.016], [5.569, 3.828, 16.624], [5.355, 6.835, 13.529], [9.745, 3.352, 15.341], [4.524, 7.706, 11.262], [8.445, 1.28, 16.906], [9.952, 0.092, 18.991]]}, "structure_after_r2SCAN": {"cell_angstrom": [10.5, 10.5, 30.0], "elements": "O O Si O Si O O O O O Si Si O O O O O O O Si O O Si O O O O O Si O O O O Si O Si O Si O O Si O O O Si O O O Si O Si Si Si Si Si O O O O O O O O O Si Si Si Si O Si O Si Hf O O O Hf Hf O O O O O O Hf Hf O O O O O O O O O O O O O O O Hf Hf O O Hf Hf O O Hf Hf O O O Hf O O Hf Hf Hf O Hf O O O O O Hf O O Hf Hf O Hf O O O O Hf Hf O O Hf Hf O Ba O O V O O V Ba Ba Ba O O Ba Ba O O O O", "tags": "0001001101111000001110110011010100000101011001001011111111001111100000001122122121212221211112212222221121111222212211221121211222112111121211121111111111111111111", "positions_angstrom": [[3.497, 2.172, 6.479], [4.709, 10.22, 8.806], [0.591, 2.062, 8.841], [7.356, 2.533, 9.362], [2.102, 1.363, 6.489], [1.678, 7.81, 5.381], [0.784, 2.054, 10.434], [1.976, 1.44, 12.761], [9.574, 1.588, 8.497], [8.541, 0.858, 10.896], [6.836, 3.938, 9.904], [8.806, 5.622, 11.647], [5.559, 3.87, 10.883], [1.025, 2.388, 5.824], [9.637, 4.157, 6.572], [4.038, 8.484, 6.033], [7.383, 0.137, 8.448], [5.687, 0.768, 6.639], [8.024, 8.071, 9.887], [4.092, 4.451, 11.287], [9.859, 6.325, 10.651], [10.448, 8.305, 9.114], [4.539, 0.991, 9.77], [8.054, 4.494, 10.81], [1.365, 6.654, 7.762], [8.922, 6.267, 8.193], [9.256, 8.723, 12.171], [2.302, 7.792, 10.042], [2.509, 8.99, 6.139], [0.569, 8.906, 14.042], [2.26, 10.498, 5.614], [2.943, 3.303, 11.198], [4.19, 7.248, 8.41], [8.236, 1.189, 9.316], [9.948, 6.637, 5.846], [6.011, 10.142, 7.78], [7.526, 5.428, 6.152], [3.814, 7.084, 9.989], [5.747, 3.474, 6.554], [6.669, 9.154, 11.896], [4.978, 2.168, 7.094], [8.535, 9.103, 14.846], [9.557, 5.131, 12.998], [4.911, 2.234, 8.737], [9.001, 5.64, 6.701], [7.661, 6.727, 12.066], [5.216, 6.1, 6.514], [1.629, 1.094, 8.038], [8.727, 4.039, 13.94], [0.963, 3.523, 8.201], [7.894, 8.253, 11.483], [9.316, 7.222, 9.395], [5.902, 10.501, 12.396], [2.176, 1.889, 11.27], [9.585, 9.342, 13.66], [3.637, 5.484, 10.136], [4.045, 4.976, 12.789], [3.052, 0.84, 10.38], [6.573, 4.87, 8.607], [2.074, 9.091, 7.692], [9.639, 0.459, 13.306], [5.49, 0.868, 11.073], [8.758, 2.798, 12.896], [4.849, 10.037, 13.481], [8.525, 1.267, 12.49], [6.244, 4.941, 7.0], [4.938, 7.596, 7.042], [1.471, 7.997, 8.687], [6.199, 8.6, 7.314], [1.042, 6.544, 6.163], [1.518, 5.007, 5.879], [0.704, 3.779, 6.599], [10.118, 9.672, 20.162], [3.104, 2.983, 18.558], [6.625, 7.164, 22.471], [10.125, 4.641, 22.282], [6.611, 4.375, 20.137], [8.374, 6.048, 22.764], [8.37, 9.927, 24.217], [8.341, 0.543, 20.59], [6.625, 4.639, 22.28], [8.349, 5.799, 20.637], [3.124, 7.163, 22.473], [1.416, 0.564, 20.59], [4.874, 6.049, 22.763], [1.373, 0.801, 22.749], [8.378, 7.488, 24.284], [6.678, 8.245, 18.553], [10.124, 1.92, 22.463], [3.037, 10.949, 18.583], [8.377, 8.509, 20.472], [0.939, 1.798, 16.588], [4.909, 5.78, 20.579], [4.872, 9.928, 24.221], [4.874, 7.488, 24.287], [8.457, 3.252, 20.314], [6.621, 9.892, 22.268], [4.872, 4.674, 24.233], [10.124, 7.166, 22.462], [4.872, 2.233, 24.278], [10.124, 9.894, 22.266], [6.625, 8.638, 23.854], [4.886, 7.065, 18.907], [4.874, 11.005, 20.523], [3.124, 9.889, 22.267], [8.362, 7.092, 19.055], [10.105, 4.475, 20.174], [6.67, 3.005, 18.561], [4.882, 3.273, 20.281], [1.373, 6.049, 22.762], [10.124, 8.636, 23.849], [1.375, 4.675, 24.234], [1.374, 2.232, 24.28], [3.131, 5.742, 18.692], [3.124, 8.638, 23.854], [3.123, 1.915, 22.462], [1.366, 5.767, 20.615], [4.835, 1.772, 18.719], [10.124, 3.382, 23.862], [6.624, 3.381, 23.86], [5.038, 1.766, 16.783], [1.492, 1.742, 18.878], [8.373, 4.674, 24.236], [10.076, 5.846, 18.711], [3.122, 4.639, 22.278], [4.717, 6.933, 16.766], [3.148, 5.023, 15.68], [4.872, 0.799, 22.748], [1.369, 7.487, 24.284], [6.624, 1.916, 22.466], [8.27, 1.746, 18.93], [3.132, 4.36, 20.123], [8.374, 2.232, 24.282], [3.15, 9.632, 20.15], [1.328, 8.534, 20.354], [6.677, 5.723, 18.61], [4.913, 8.487, 20.398], [1.372, 9.927, 24.22], [1.398, 7.033, 18.941], [8.374, 0.802, 22.748], [6.694, 10.947, 18.593], [1.577, 7.095, 16.858], [6.598, 9.631, 20.148], [3.124, 3.381, 23.858], [10.028, 8.335, 18.54], [6.388, 10.312, 15.872], [9.925, 3.253, 18.168], [7.052, 0.912, 13.118], [9.953, 2.608, 16.577], [7.345, 4.561, 14.469], [3.149, 8.246, 18.664], [3.102, 6.664, 16.082], [1.884, 3.846, 13.835], [0.522, 9.503, 16.418], [2.52, 9.247, 12.512], [1.24, 3.257, 20.205], [3.134, 7.526, 14.654], [5.65, 4.204, 16.348], [5.469, 6.93, 13.509], [9.827, 3.692, 15.164], [4.566, 7.704, 11.223], [8.629, 1.573, 16.648], [10.146, 0.636, 18.716]]}, "run_times": ["melt and quench of 2 cells with the learned potential PET-MAD, 64 runs (163 atoms): 2,195 to 5,053 s each on 4 vCPUs (AMD EPYC, Intel Xeon).", "r²SCAN relaxation, 128 runs (163 atoms): 127 to 901 s each on 16 vCPUs (AMD EPYC, Intel Xeon).", "HSE06 single point, 4 runs (163 atoms): 440 to 866 s each on 16 vCPUs (AMD EPYC, Intel Xeon)."]}